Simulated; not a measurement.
{"material": "amorphous SiO₂/largely crystalline HfO₂ with an oxide layer of 50% Ac and 50% Zr", "family": "dipole layers between amorphous silica and largely crystalline hafnia", "design": {"dopant": "Zr", "codopant": "Ac", "share": 50}, "added_cations_1e14_per_cm2": {"Ac": 3.63, "Zr": 3.63}, "method": "Learned potentials made this structure. NEP89 quenched the two films, and PET-MAD relaxed them, and then, with every mass set to 25 u, melted the middle of the stack at 5000 K, held it at 3200 K for 4.5 ps, cooled it to 1400 K in 9 ps and then to 100 K, and relaxed it. r²SCAN at 500 eV (PAW, Γ point, dipole correction) then relaxed it for up to 12 steps, towards 0.12 eV/Å. Atoms tagged 0 stayed where the potentials put them, and those tagged 2 moved as one body. The undoped stacks' and crystalline oxides' values were calculated beforehand in the DFT code, with the same PAW files. A threshold shift is the vacuum step of a blank, which is the same stack with a layer of HfO₂, less this stack's.", "check_against_measurements": "This method missed its check: for six elements, differences between mean shifts were 0.32 V off, where 0.25 was allowed and predicting no change gives 0.44. That supports a large change's direction, and not its size. The other quantities are unchecked. No measured shift was compared for Ac. No measured shift was compared for Zr.", "limits": "There is no silicon channel, gate metal or fixed charge, and the layer was put at the interface by hand. The potentials have no explicit long-range electrostatics. PET-MAD's energies favour large dipoles more than r²SCAN's do, so it probably exaggerates differences between layers. The slab's free faces can set its gap. The melt's height is fixed by an assumed volume for each oxide, which the added thickness mostly repeats.", "note": "This is one small glass. Its step scatters from glass to glass by 0.6 to 1.2 V, depending on the layer, so only the mean of many is a prediction. A state's shares are as the DFT code divides it among the atoms, and another division would give other shares.", "zero_of_the_shifts": "The blank only adds HfO₂ to HfO₂, which should shift nothing, yet its vacuum step lies 0.26 ± 0.05 V from that of the stack with no layer, for an unknown cause. So the zero of these shifts is unsure by about that much, and those from the blank were mostly more negative than the measured ones.", "threshold_shift_of_all_cells_V": {"mean": -0.488, "standard_error": 0.071, "cells": 126, "mean_from_the_stack_with_no_layer": -0.225}, "r2SCAN": {"vacuum_step_hafnia_less_silica_eV": -1.147, "slab_gap_eV": 3.556, "highest_filled_state_shares": {"O": 0.93, "Si": 0.07, "Hf": 0.0, "Ac": 0.0, "Zr": 0.0}, "lowest_empty_state_shares": {"O": 0.37, "Si": 0.0, "Hf": 0.16, "Ac": 0.06, "Zr": 0.41}, "threshold_shift_V": -0.377, "largest_force_left_eV_per_angstrom": 0.061, "dopants": {"Ac": {"effective_coordination_number": 5.17, "oxygen_bond_angstrom": 2.517, "share_of_its_oxygens_on_Si": 0.33, "share_of_its_oxygens_on_Hf": 0.62}, "Zr": {"effective_coordination_number": 4.84, "oxygen_bond_angstrom": 2.036, "share_of_its_oxygens_on_Si": 0.39, "share_of_its_oxygens_on_Hf": 0.56}}, "Si_O_Si_bridges": 40, "oxygens_on_one_Si": 15, "O_O_bonds": 0}, "structure_from_the_learned_potentials": {"cell_angstrom": [10.5, 10.5, 30.0], "elements": "O Si Si O O O Si O O O O Si O Si Si O Si Si O O O Si Si O O O O O O O O O Si O O O Si Si O O O Si O O O O Si O Si O Si O O O O Si O O Si Si O O Si Si O O Si O Si O O O Hf O O Hf O O Hf O O O Hf Hf Hf O O Hf O O Hf O O Hf O O O Hf O O O O O O Hf Hf O O O O O O O O O O O Hf Hf O O O O O O Hf Hf O O Hf O O Hf Hf Hf O O O O Hf O Hf Hf Hf Ac O O Ac O O O O Ac Zr O Zr O Zr O O Zr O Ac O O O", "tags": "1101111001111010111110111011011110010100000000110000011001111100100100001221221122211221221112221111111221112112122212211121221222112222211112211111111111111111111111", "positions_angstrom": [[1.603, 2.616, 9.81], [1.717, 8.109, 9.597], [0.545, 3.571, 9.039], [9.114, 1.347, 14.527], [10.014, 4.076, 10.239], [0.576, 9.975, 13.711], [4.175, 4.293, 12.728], [4.433, 6.752, 5.452], [5.133, 9.379, 5.948], [10.017, 0.191, 10.922], [4.864, 5.499, 9.702], [1.138, 9.245, 15.078], [2.311, 10.246, 15.614], [8.955, 9.348, 7.088], [7.179, 3.668, 13.319], [5.259, 4.156, 5.508], [3.46, 10.044, 11.301], [9.655, 7.127, 11.154], [6.325, 8.374, 12.118], [5.758, 1.959, 10.279], [8.333, 3.322, 12.18], [8.358, 6.497, 8.342], [7.56, 9.318, 11.751], [3.676, 5.869, 12.81], [0.964, 2.424, 12.418], [4.256, 7.725, 7.889], [8.78, 6.582, 9.897], [4.407, 8.113, 17.417], [6.817, 6.023, 8.266], [5.817, 4.361, 12.691], [5.553, 4.502, 16.192], [10.086, 6.139, 12.328], [5.715, 0.551, 9.691], [9.848, 2.943, 8.065], [9.446, 10.3, 8.302], [3.265, 3.65, 11.543], [4.066, 5.213, 5.886], [2.195, 2.442, 11.331], [5.896, 3.523, 7.918], [5.955, 1.586, 5.993], [10.474, 4.151, 5.775], [6.244, 3.152, 6.372], [1.408, 8.662, 8.125], [2.59, 8.597, 5.885], [10.284, 9.016, 6.163], [8.441, 7.936, 7.662], [8.518, 3.417, 10.547], [8.489, 1.93, 9.891], [6.064, 0.06, 6.606], [7.864, 3.404, 6.186], [1.165, 8.214, 6.592], [2.559, 4.74, 5.438], [1.379, 4.453, 7.941], [7.467, 10.09, 10.208], [2.955, 1.039, 11.544], [1.242, 4.994, 6.39], [0.971, 6.608, 6.421], [2.584, 6.723, 9.558], [7.56, 0.888, 14.245], [8.951, 0.399, 9.745], [4.87, 9.954, 10.525], [7.279, 4.281, 10.028], [9.262, 3.897, 6.85], [3.867, 6.323, 8.679], [0.442, 7.763, 10.455], [5.434, 0.229, 8.106], [4.122, 8.143, 6.291], [0.036, 9.39, 16.316], [6.134, 4.733, 8.979], [9.126, 5.378, 7.492], [7.634, 10.082, 6.449], [3.843, 5.244, 7.485], [3.792, 3.559, 16.028], [5.545, 7.626, 22.745], [5.544, 10.349, 22.552], [1.985, 10.317, 20.339], [9.044, 7.625, 22.744], [7.296, 5.139, 24.506], [8.165, 4.95, 16.433], [10.196, 5.426, 16.286], [9.047, 10.348, 22.552], [0.294, 2.698, 24.556], [9.044, 3.846, 24.133], [9.199, 4.949, 20.342], [7.441, 2.115, 18.897], [3.794, 5.14, 24.507], [9.042, 2.374, 22.744], [5.308, 4.881, 20.429], [3.794, 7.948, 24.558], [7.294, 2.698, 24.562], [9.233, 10.341, 20.408], [2.142, 1.215, 18.82], [8.351, 3.23, 20.21], [9.046, 9.095, 24.135], [0.295, 7.947, 24.558], [0.295, 10.39, 24.509], [0.311, 6.119, 20.944], [2.033, 5.055, 20.423], [4.161, 1.853, 16.915], [7.297, 0.73, 20.802], [3.101, 3.868, 18.086], [8.466, 8.65, 19.284], [2.244, 9.036, 18.678], [0.293, 5.14, 24.507], [2.045, 3.845, 24.133], [7.176, 7.172, 18.946], [5.783, 3.315, 19.306], [7.079, 6.671, 16.91], [7.294, 10.388, 24.509], [3.741, 6.298, 20.885], [5.785, 8.471, 19.657], [9.046, 5.099, 22.549], [3.867, 1.1, 20.828], [2.045, 10.348, 22.552], [5.545, 5.1, 22.55], [5.545, 2.374, 22.746], [5.244, 6.077, 18.778], [5.545, 3.846, 24.133], [7.294, 6.51, 23.033], [3.591, 3.741, 20.579], [3.001, 5.578, 16.139], [0.303, 1.045, 20.944], [2.045, 2.374, 22.744], [0.317, 9.104, 20.309], [3.795, 2.698, 24.559], [3.794, 1.259, 23.035], [3.927, 2.244, 19.029], [7.295, 7.947, 24.56], [2.044, 5.099, 22.55], [2.045, 9.095, 24.134], [0.542, 4.201, 19.225], [7.253, 6.003, 20.716], [0.294, 6.51, 23.032], [5.545, 9.096, 24.135], [0.293, 1.259, 23.033], [2.044, 7.626, 22.742], [3.794, 10.389, 24.51], [3.657, 9.119, 20.752], [1.527, 3.264, 16.064], [3.72, 7.748, 19.284], [5.088, 7.619, 14.855], [7.294, 1.26, 23.035], [3.794, 6.51, 23.032], [5.444, 10.24, 20.486], [4.642, 10.143, 16.228], [5.593, 0.792, 18.752], [8.84, 8.377, 11.797], [1.071, 5.564, 13.955], [8.08, 3.213, 17.32], [6.694, 2.235, 13.925], [9.083, 0.85, 18.644], [1.446, 7.693, 14.778], [0.49, 1.214, 17.01], [4.722, 7.615, 12.978], [7.877, 4.574, 14.483], [4.964, 6.408, 16.495], [3.605, 9.191, 12.685], [1.393, 4.777, 17.388], [8.833, 5.897, 18.613], [6.755, 10.479, 15.238], [10.181, 0.896, 12.801], [2.424, 9.309, 10.351], [0.122, 7.898, 18.258], [7.874, 0.077, 12.777], [2.122, 6.334, 18.789], [3.65, 3.534, 14.05]]}, "structure_after_r2SCAN": {"cell_angstrom": [10.5, 10.5, 30.0], "elements": "O Si Si O O O Si O O O O Si O Si Si O Si Si O O O Si Si O O O O O O O O O Si O O O Si Si O O O Si O O O O Si O Si O Si O O O O Si O O Si Si O O Si Si O O Si O Si O O O Hf O O Hf O O Hf O O O Hf Hf Hf O O Hf O O Hf O O Hf O O O Hf O O O O O O Hf Hf O O O O O O O O O O O Hf Hf O O O O O O Hf Hf O O Hf O O Hf Hf Hf O O O O Hf O Hf Hf Hf Ac O O Ac O O O O Ac Zr O Zr O Zr O O Zr O Ac O O O", "tags": "1101111001111010111110111011011110010100000000110000011001111100100100001221221122211221221112221111111221112112122212211121221222112222211112211111111111111111111111", "positions_angstrom": [[1.57, 2.552, 9.753], [1.695, 8.086, 9.597], [0.545, 3.571, 9.039], [9.121, 1.278, 14.501], [10.0, 4.045, 10.232], [0.57, 9.906, 13.505], [4.152, 4.228, 12.584], [4.433, 6.752, 5.452], [5.133, 9.379, 5.948], [9.993, 0.222, 10.874], [4.871, 5.51, 9.699], [1.09, 9.086, 14.858], [2.177, 10.12, 15.494], [8.955, 9.348, 7.088], [7.133, 3.542, 13.249], [5.259, 4.156, 5.508], [3.455, 10.023, 11.315], [9.628, 7.086, 11.139], [6.32, 8.338, 12.063], [5.755, 1.91, 10.315], [8.314, 3.189, 12.131], [8.358, 6.497, 8.342], [7.557, 9.282, 11.723], [3.691, 5.81, 12.65], [0.971, 2.438, 12.365], [4.256, 7.725, 7.889], [8.732, 6.555, 9.895], [4.258, 7.883, 17.275], [6.817, 6.023, 8.266], [5.785, 4.217, 12.592], [5.377, 4.286, 16.009], [10.012, 6.068, 12.282], [5.715, 0.512, 9.702], [9.848, 2.943, 8.065], [9.446, 10.3, 8.302], [3.268, 3.62, 11.36], [4.066, 5.213, 5.886], [2.187, 2.413, 11.265], [5.896, 3.523, 7.918], [5.955, 1.586, 5.993], [10.474, 4.151, 5.775], [6.244, 3.152, 6.372], [1.408, 8.662, 8.125], [2.59, 8.597, 5.885], [10.284, 9.016, 6.163], [8.441, 7.936, 7.662], [8.5, 3.378, 10.512], [8.432, 1.925, 9.788], [6.064, 0.06, 6.606], [7.864, 3.404, 6.186], [1.165, 8.214, 6.592], [2.559, 4.74, 5.438], [1.379, 4.453, 7.941], [7.439, 10.084, 10.183], [2.946, 1.019, 11.508], [1.242, 4.994, 6.39], [0.971, 6.608, 6.421], [2.579, 6.709, 9.547], [7.563, 0.796, 14.236], [8.916, 0.405, 9.717], [4.835, 9.907, 10.485], [7.268, 4.27, 10.029], [9.262, 3.897, 6.85], [3.867, 6.323, 8.679], [0.402, 7.692, 10.39], [5.434, 0.229, 8.106], [4.122, 8.143, 6.291], [-0.098, 9.138, 16.012], [6.134, 4.733, 8.979], [9.126, 5.378, 7.492], [7.634, 10.082, 6.449], [3.843, 5.244, 7.485], [3.629, 3.342, 15.857], [5.301, 7.276, 22.548], [5.3, 9.999, 22.354], [1.747, 10.018, 20.118], [8.8, 7.275, 22.546], [7.052, 4.79, 24.309], [8.044, 4.774, 16.355], [10.059, 5.313, 16.195], [8.803, 9.999, 22.355], [0.05, 2.349, 24.359], [8.801, 3.497, 23.936], [8.974, 4.623, 20.141], [7.239, 1.819, 18.658], [3.55, 4.79, 24.309], [8.799, 2.025, 22.546], [5.069, 4.575, 20.219], [3.55, 7.598, 24.361], [7.05, 2.348, 24.364], [8.988, 10.034, 20.207], [1.937, 0.938, 18.634], [8.173, 2.892, 19.988], [8.802, 8.746, 23.938], [0.051, 7.598, 24.361], [0.052, 10.04, 24.312], [0.072, 5.786, 20.762], [1.801, 4.755, 20.231], [4.021, 1.633, 16.707], [7.055, 0.426, 20.626], [2.924, 3.59, 17.886], [8.226, 8.348, 19.118], [2.009, 8.742, 18.468], [0.05, 4.79, 24.309], [1.801, 3.496, 23.936], [6.936, 6.888, 18.805], [5.585, 2.998, 19.147], [6.895, 6.456, 16.768], [7.05, 10.039, 24.311], [3.5, 5.99, 20.696], [5.55, 8.128, 19.574], [8.802, 4.75, 22.352], [3.653, 0.798, 20.639], [1.802, 9.998, 22.354], [5.301, 4.75, 22.353], [5.301, 2.025, 22.549], [5.016, 5.77, 18.574], [5.301, 3.496, 23.936], [7.05, 6.161, 22.836], [3.357, 3.439, 20.361], [2.852, 5.371, 15.997], [0.061, 0.733, 20.756], [1.801, 2.024, 22.546], [0.079, 8.818, 20.085], [3.551, 2.349, 24.362], [3.55, 0.91, 22.837], [3.711, 1.939, 18.814], [7.051, 7.598, 24.363], [1.8, 4.75, 22.353], [1.801, 8.746, 23.937], [0.336, 3.897, 19.017], [7.021, 5.666, 20.538], [0.05, 6.16, 22.835], [5.302, 8.746, 23.938], [0.049, 0.91, 22.836], [1.8, 7.276, 22.545], [3.551, 10.04, 24.312], [3.408, 8.827, 20.554], [1.357, 3.098, 15.811], [3.475, 7.463, 19.09], [5.04, 7.475, 14.734], [7.05, 0.91, 22.838], [3.55, 6.161, 22.835], [5.213, 9.942, 20.284], [4.551, 9.911, 16.02], [5.379, 0.458, 18.534], [8.855, 8.377, 11.747], [1.07, 5.358, 13.842], [7.914, 2.977, 17.138], [6.674, 2.114, 13.872], [8.842, 0.532, 18.439], [1.514, 7.582, 14.498], [0.268, 0.987, 16.778], [4.69, 7.56, 12.873], [7.81, 4.472, 14.386], [4.8, 6.19, 16.323], [3.669, 9.242, 12.728], [1.222, 4.524, 17.221], [8.581, 5.577, 18.431], [6.811, 10.385, 15.264], [10.172, 0.896, 12.748], [2.396, 9.237, 10.428], [-0.122, 7.645, 17.976], [7.87, 0.029, 12.75], [1.895, 6.056, 18.612], [3.503, 3.489, 13.861]]}, "run_times": ["melt and quench of 2 cells with the learned potential PET-MAD, 64 runs (166 atoms): 3,029 to 5,940 s each on 4 vCPUs (AMD EPYC, Intel Xeon).", "r²SCAN relaxation, 128 runs (166 atoms): 300 to 3,095 s each on 16 vCPUs (AMD EPYC, Intel Xeon).", "HSE06 single point, 4 runs (166 atoms): 790 to 1,558 s each on 16 vCPUs (AMD EPYC, Intel Xeon)."]}